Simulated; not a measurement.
{"material": "amorphous Si₀.₇In₀.₃O₁.₈₅ on 4H-SiC", "family": "amorphous insulators on GaN and silicon carbide", "design": {"channel": "4H-SiC", "host": "Si", "guest": "In", "share": 0.3, "nitrogen": 0}, "what": "one periodic stack of amorphous Si₀.₇In₀.₃O₁.₈₅ and 4H-SiC(0001), with two interfaces", "formula": "In12C120H24O86Si148", "method": "Quenched from the melt with the learned potential PET-MAD, and partly relaxed in r²SCAN with the channel's inner planes held. The barriers use this stack's line-up, HSE06 edges for the channel, and dielectric-dependent PBE0 edges for the vibrating glass. The channel is two mirrored halves, whose backs are capped with hydrogen and face each other across a gap.", "check_against_measurements": {"summary": "Barriers for holes were compared with 18 photoemission values from three groups, mostly of simple oxides on GaN. A change of insulator within one group's values was 0.63 eV off, against 1.03 eV for predicting no change, but among the metal oxides alone it was hardly better than predicting no change. Barriers for electrons failed the same check (1.6 eV off, no better than no change), and oxynitrides, the interface's own dipole and the other properties are unchecked.", "properties": {"barrier for holes": {"bar": "missed, with an error in a change of 0.63 eV, where 0.5 was allowed and predicting no change gives 1.03", "least_change_taken_as_resolved": "0.65 eV"}}, "failed": {"barrier for electrons": "an error in a change of 1.63 eV, against a bar of 0.50 and 1.60 for predicting no change"}}, "known_limit": "Against 12 measured cases on GaN and SiC, ten of this method's conduction edges were within about 0.8 eV, as often high as low. MgO's was about 3 eV too low, and that of an oxide of Al and Ti 1.5 eV too high. So a change in the barrier for electrons between insulators was no better than predicting none.", "caveats": ["By our own rule, a cell is partly crystallised if its cations' strongest Bragg peak is over half a perfect crystal's. Glassy ones have 0.15 to 0.4 of it, and some lie between.", "The hybrid's gaps of these glasses can miss those of real films by about 2 eV either way. Silica's is 9.9 eV against a measured 8.9 (Afanas'ev and Stesmans, 2000), and MgO's barriers on GaN are 2.3 eV for holes and 0.1 for electrons, against a measured 1.2 and 2.8 (Supardan and colleagues, 2019)."], "against_photoemission": "This very pair wasn't compared. In the check's SiO₂ on 4H-SiC, the insulator's conduction edge over the channel's valence edge is 0.13 eV above one group's measured value, and the barrier for holes is 0.88 eV above one group's measured value. This design may miss by another amount.", "quench_ps": 13.8, "partly_crystallised": false, "strongest_bragg_peak_of_the_cations": 0.292, "barriers_ev": {"electrons": 0.005, "holes": 3.236}, "r2scan_gap_at_one_k_point_ev": 2.038, "largest_force_left_ev_angstrom": 0.069, "structure_from_learned_potential": {"lattice_angstrom": [[9.228, 5.328, 0.0], [-9.228, 5.328, 0.0], [0.0, 0.0, 46.778]], "sites_fractional": [["Si", 0.9971, 0.4988, 0.5877], ["Si", 0.1635, 0.8361, 0.5881], ["Si", 0.9983, 0.0036, 0.5838], ["Si", 0.1678, 0.3337, 0.5869], ["Si", 0.3409, 0.6714, 0.5867], ["Si", 0.3304, 0.1666, 0.5866], ["Si", 0.4986, 0.4966, 0.5851], ["Si", 0.6676, 0.8398, 0.5833], ["Si", 0.4993, 0.005, 0.5863], ["Si", 0.665, 0.3363, 0.5859], ["Si", 0.8253, 0.6684, 0.587], ["Si", 0.8331, 0.1692, 0.5847], ["C", 0.1677, 0.6684, 0.5752], ["C", 0.3301, 0.9996, 0.5731], ["C", 0.1663, 0.1689, 0.5721], ["C", 0.3332, 0.5008, 0.573], ["C", 0.5002, 0.8384, 0.572], ["C", 0.4976, 0.3316, 0.5719], ["C", 0.6624, 0.6679, 0.572], ["C", 0.8334, 0.0041, 0.5701], ["C", 0.6669, 0.17, 0.5725], ["C", 0.8337, 0.5047, 0.5734], ["C", 0.9964, 0.8329, 0.5735], ["C", 0.0014, 0.3356, 0.573], ["Si", 0.1668, 0.6671, 0.5332], ["Si", 0.3325, 0.9996, 0.5326], ["Si", 0.167, 0.1675, 0.532], ["Si", 0.333, 0.5, 0.5323], ["Si", 0.4996, 0.8343, 0.5319], ["Si", 0.4993, 0.3327, 0.532], ["Si", 0.666, 0.6666, 0.5318], ["Si", 0.8335, 0.0011, 0.5309], ["Si", 0.6665, 0.1672, 0.5321], ["Si", 0.8336, 0.5012, 0.5326], ["Si", 0.9993, 0.8326, 0.5325], ["Si", 0.0004, 0.3338, 0.5324], ["C", 0.1667, 0.5, 0.5187], ["C", 0.3333, 0.8333, 0.5187], ["C", 0.1667, 1.0, 0.5187], ["C", 0.3333, 0.3333, 0.5187], ["C", 0.5, 0.6667, 0.5187], ["C", 0.5, 0.1667, 0.5187], ["C", 0.6667, 0.5, 0.5187], ["C", 0.8333, 0.8333, 0.5187], ["C", 0.6667, 1.0, 0.5187], ["C", 0.8333, 0.3333, 0.5187], ["C", 0.0, 0.6667, 0.5187], ["C", 0.0, 0.1667, 0.5187], ["Si", 0.1667, 0.5, 0.4782], ["Si", 0.3333, 0.8333, 0.4782], ["Si", 0.1667, 1.0, 0.4782], ["Si", 0.3333, 0.3333, 0.4782], ["Si", 0.5, 0.6667, 0.4782], ["Si", 0.5, 0.1667, 0.4782], ["Si", 0.6667, 0.5, 0.4782], ["Si", 0.8333, 0.8333, 0.4782], ["Si", 0.6667, 1.0, 0.4782], ["Si", 0.8333, 0.3333, 0.4782], ["Si", 0.0, 0.6667, 0.4782], ["Si", 0.0, 0.1667, 0.4782], ["C", 0.1667, 0.6667, 0.4647], ["C", 0.3333, 0.0, 0.4647], ["C", 0.1667, 0.1667, 0.4647], ["C", 0.3333, 0.5, 0.4647], ["C", 0.5, 0.8333, 0.4647], ["C", 0.5, 0.3333, 0.4647], ["C", 0.6667, 0.6667, 0.4647], ["C", 0.8333, 0.0, 0.4647], ["C", 0.6667, 0.1667, 0.4647], ["C", 0.8333, 0.5, 0.4647], ["C", 0.0, 0.8333, 0.4647], ["C", 0.0, 0.3333, 0.4647], ["Si", 0.1667, 0.6667, 0.4243], ["Si", 0.3333, 0.0, 0.4243], ["Si", 0.1667, 0.1667, 0.4243], ["Si", 0.3333, 0.5, 0.4243], ["Si", 0.5, 0.8333, 0.4243], ["Si", 0.5, 0.3333, 0.4243], ["Si", 0.6667, 0.6667, 0.4243], ["Si", 0.8333, 0.0, 0.4243], ["Si", 0.6667, 0.1667, 0.4243], ["Si", 0.8333, 0.5, 0.4243], ["Si", 0.0, 0.8333, 0.4243], ["Si", 0.0, 0.3333, 0.4243], ["C", 1.0, 0.5, 0.411], ["C", 0.1667, 0.8333, 0.411], ["C", 0.0, 0.0, 0.411], ["C", 0.1667, 0.3333, 0.411], ["C", 0.3333, 0.6667, 0.411], ["C", 0.3333, 0.1667, 0.411], ["C", 0.5, 0.5, 0.411], ["C", 0.6667, 0.8333, 0.411], ["C", 0.5, 1.0, 0.411], ["C", 0.6667, 0.3333, 0.411], ["C", 0.8333, 0.6667, 0.411], ["C", 0.8333, 0.1667, 0.411], ["Si", 1.0, 0.5, 0.3705], ["Si", 0.1667, 0.8333, 0.3705], ["Si", 0.0, 0.0, 0.3705], ["Si", 0.1667, 0.3333, 0.3705], ["Si", 0.3333, 0.6667, 0.3705], ["Si", 0.3333, 0.1667, 0.3705], ["Si", 0.5, 0.5, 0.3705], ["Si", 0.6667, 0.8333, 0.3705], ["Si", 0.5, 1.0, 0.3705], ["Si", 0.6667, 0.3333, 0.3705], ["Si", 0.8333, 0.6667, 0.3705], ["Si", 0.8333, 0.1667, 0.3705], ["C", 0.1667, 0.6667, 0.3571], ["C", 0.3333, 0.0, 0.3571], ["C", 0.1667, 0.1667, 0.3571], ["C", 0.3333, 0.5, 0.3571], ["C", 0.5, 0.8333, 0.3571], ["C", 0.5, 0.3333, 0.3571], ["C", 0.6667, 0.6667, 0.3571], ["C", 0.8333, 0.0, 0.3571], ["C", 0.6667, 0.1667, 0.3571], ["C", 0.8333, 0.5, 0.3571], ["C", 0.0, 0.8333, 0.3571], ["C", 0.0, 0.3333, 0.3571], ["H", 0.1667, 0.6667, 0.3342], ["H", 0.3333, 0.0, 0.3342], ["H", 0.1667, 0.1667, 0.3342], ["H", 0.3333, 0.5, 0.3342], ["H", 0.5, 0.8333, 0.3342], ["H", 0.5, 0.3333, 0.3342], ["H", 0.6667, 0.6667, 0.3342], ["H", 0.8333, 0.0, 0.3342], ["H", 0.6667, 0.1667, 0.3342], ["H", 0.8333, 0.5, 0.3342], ["H", 0.0, 0.8333, 0.3342], ["H", 0.0, 0.3333, 0.3342], ["Si", 0.9987, 0.5008, 0.0025], ["Si", 0.1652, 0.8303, 0.0012], ["Si", 0.9958, 0.9934, 0.9999], ["Si", 0.1611, 0.3319, 0.9988], ["Si", 0.3281, 0.6653, 0.9994], ["Si", 0.3359, 0.1684, 0.0], ["Si", 0.4982, 0.499, 0.0013], ["Si", 0.668, 0.8326, 0.9994], ["Si", 0.4984, 0.9991, 0.9981], ["Si", 0.6648, 0.334, 0.0006], ["Si", 0.8312, 0.6658, 0.0005], ["Si", 0.8356, 0.1686, 0.9992], ["C", 0.1664, 0.6668, 0.0153], ["C", 0.3323, 0.0, 0.0127], ["C", 0.1652, 0.1649, 0.0116], ["C", 0.3296, 0.4986, 0.0124], ["C", 0.499, 0.8319, 0.0117], ["C", 0.4983, 0.3325, 0.0148], ["C", 0.6646, 0.6657, 0.0141], ["C", 0.8328, 0.0006, 0.0134], ["C", 0.6663, 0.1661, 0.0122], ["C", 0.8307, 0.4994, 0.0138], ["C", 0.9994, 0.8308, 0.0142], ["C", 0.9988, 0.3334, 0.0141], ["Si", 0.167, 0.6668, 0.0546], ["Si", 0.3334, 0.0002, 0.0535], ["Si", 0.1664, 0.1664, 0.0532], ["Si", 0.3322, 0.4998, 0.0534], ["Si", 0.4999, 0.8331, 0.053], ["Si", 0.4997, 0.3331, 0.0544], ["Si", 0.6664, 0.6668, 0.054], ["Si", 0.8331, 0.0002, 0.0536], ["Si", 0.6666, 0.1662, 0.0532], ["Si", 0.8326, 0.5, 0.0541], ["Si", 0.9999, 0.8329, 0.0541], ["Si", 0.9998, 0.333, 0.054], ["C", 0.1667, 0.5, 0.0672], ["C", 0.3333, 0.8333, 0.0672], ["C", 0.1667, 1.0, 0.0672], ["C", 0.3333, 0.3333, 0.0672], ["C", 0.5, 0.6667, 0.0672], ["C", 0.5, 0.1667, 0.0672], ["C", 0.6667, 0.5, 0.0672], ["C", 0.8333, 0.8333, 0.0672], ["C", 0.6667, 1.0, 0.0672], ["C", 0.8333, 0.3333, 0.0672], ["C", 0.0, 0.6667, 0.0672], ["C", 0.0, 0.1667, 0.0672], ["Si", 0.1667, 0.5, 0.1077], ["Si", 0.3333, 0.8333, 0.1077], ["Si", 0.1667, 1.0, 0.1077], ["Si", 0.3333, 0.3333, 0.1077], ["Si", 0.5, 0.6667, 0.1077], ["Si", 0.5, 0.1667, 0.1077], ["Si", 0.6667, 0.5, 0.1077], ["Si", 0.8333, 0.8333, 0.1077], ["Si", 0.6667, 1.0, 0.1077], ["Si", 0.8333, 0.3333, 0.1077], ["Si", 0.0, 0.6667, 0.1077], ["Si", 0.0, 0.1667, 0.1077], ["C", 0.1667, 0.6667, 0.1211], ["C", 0.3333, 0.0, 0.1211], ["C", 0.1667, 0.1667, 0.1211], ["C", 0.3333, 0.5, 0.1211], ["C", 0.5, 0.8333, 0.1211], ["C", 0.5, 0.3333, 0.1211], ["C", 0.6667, 0.6667, 0.1211], ["C", 0.8333, 0.0, 0.1211], ["C", 0.6667, 0.1667, 0.1211], ["C", 0.8333, 0.5, 0.1211], ["C", 0.0, 0.8333, 0.1211], ["C", 0.0, 0.3333, 0.1211], ["Si", 0.1667, 0.6667, 0.1615], ["Si", 0.3333, 0.0, 0.1615], ["Si", 0.1667, 0.1667, 0.1615], ["Si", 0.3333, 0.5, 0.1615], ["Si", 0.5, 0.8333, 0.1615], ["Si", 0.5, 0.3333, 0.1615], ["Si", 0.6667, 0.6667, 0.1615], ["Si", 0.8333, 0.0, 0.1615], ["Si", 0.6667, 0.1667, 0.1615], ["Si", 0.8333, 0.5, 0.1615], ["Si", 0.0, 0.8333, 0.1615], ["Si", 0.0, 0.3333, 0.1615], ["C", 1.0, 0.5, 0.1748], ["C", 0.1667, 0.8333, 0.1748], ["C", 0.0, 0.0, 0.1748], ["C", 0.1667, 0.3333, 0.1748], ["C", 0.3333, 0.6667, 0.1748], ["C", 0.3333, 0.1667, 0.1748], ["C", 0.5, 0.5, 0.1748], ["C", 0.6667, 0.8333, 0.1748], ["C", 0.5, 1.0, 0.1748], ["C", 0.6667, 0.3333, 0.1748], ["C", 0.8333, 0.6667, 0.1748], ["C", 0.8333, 0.1667, 0.1748], ["Si", 1.0, 0.5, 0.2153], ["Si", 0.1667, 0.8333, 0.2153], ["Si", 0.0, 0.0, 0.2153], ["Si", 0.1667, 0.3333, 0.2153], ["Si", 0.3333, 0.6667, 0.2153], ["Si", 0.3333, 0.1667, 0.2153], ["Si", 0.5, 0.5, 0.2153], ["Si", 0.6667, 0.8333, 0.2153], ["Si", 0.5, 1.0, 0.2153], ["Si", 0.6667, 0.3333, 0.2153], ["Si", 0.8333, 0.6667, 0.2153], ["Si", 0.8333, 0.1667, 0.2153], ["C", 0.1667, 0.6667, 0.2288], ["C", 0.3333, 0.0, 0.2288], ["C", 0.1667, 0.1667, 0.2288], ["C", 0.3333, 0.5, 0.2288], ["C", 0.5, 0.8333, 0.2288], ["C", 0.5, 0.3333, 0.2288], ["C", 0.6667, 0.6667, 0.2288], ["C", 0.8333, 0.0, 0.2288], ["C", 0.6667, 0.1667, 0.2288], ["C", 0.8333, 0.5, 0.2288], ["C", 0.0, 0.8333, 0.2288], ["C", 0.0, 0.3333, 0.2288], ["H", 0.1667, 0.6667, 0.2517], ["H", 0.3333, 0.0, 0.2517], ["H", 0.1667, 0.1667, 0.2517], ["H", 0.3333, 0.5, 0.2517], ["H", 0.5, 0.8333, 0.2517], ["H", 0.5, 0.3333, 0.2517], ["H", 0.6667, 0.6667, 0.2517], ["H", 0.8333, 0.0, 0.2517], ["H", 0.6667, 0.1667, 0.2517], ["H", 0.8333, 0.5, 0.2517], ["H", 0.0, 0.8333, 0.2517], ["H", 0.0, 0.3333, 0.2517], ["Si", 0.9384, 0.9519, 0.6853], ["O", 0.8681, 0.5735, 0.7122], ["Si", 0.1546, 0.9055, 0.8776], ["O", 0.6464, 0.5928, 0.8725], ["O", 0.8428, 0.9955, 0.6648], ["O", 0.3301, 0.976, 0.6648], ["Si", 0.796, 0.4645, 0.7912], ["Si", 0.914, 0.2924, 0.7589], ["O", 0.9941, 0.3154, 0.7283], ["O", 0.6497, 0.3458, 0.9658], ["O", 0.8569, 0.1839, 0.9645], ["O", 0.9647, 0.9823, 0.7793], ["O", 0.5174, 0.1075, 0.9002], ["O", 0.975, 0.962, 0.9656], ["O", 0.8639, 0.4703, 0.8909], ["Si", 0.4806, 0.1008, 0.867], ["O", 0.0346, 0.8675, 0.8188], ["O", 0.3094, 0.986, 0.8595], ["Si", 0.1616, 0.881, 0.6569], ["O", 0.0522, 0.1364, 0.8254], ["O", 0.1275, 0.5183, 0.8732], ["Si", 0.4387, 0.707, 0.6542], ["O", 0.6027, 0.7014, 0.7692], ["O", 0.1849, 0.4275, 0.8255], ["O", 0.0519, 0.7415, 0.8636], ["O", 0.4941, 0.4804, 0.9665], ["O", 0.6252, 0.5608, 0.7232], ["In", 0.3755, 0.2316, 0.7241], ["Si", 0.3123, 0.9579, 0.7423], ["Si", 0.0194, 0.4967, 0.8999], ["O", 0.8192, 0.0326, 0.8671], ["In", 0.1184, 0.4476, 0.6514], ["O", 0.7255, 0.0218, 0.81], ["O", 0.6576, 0.3437, 0.6199], ["Si", 0.0316, 0.7194, 0.8289], ["Si", 0.2892, 0.6807, 0.7336], ["O", 0.3715, 0.6801, 0.6211], ["O", 0.9778, 0.0091, 0.6185], ["Si", 0.0392, 0.2786, 0.817], ["O", 0.6871, 0.768, 0.8351], ["O", 0.437, 0.8931, 0.7984], ["O", 0.6999, 0.5286, 0.6686], ["In", 0.2771, 0.4456, 0.7631], ["Si", 0.4928, 0.0119, 0.6555], ["O", 0.9547, 0.4452, 0.6785], ["O", 0.8336, 0.1522, 0.6204], ["O", 0.1686, 0.7109, 0.8169], ["O", 0.8851, 0.5699, 0.8186], ["O", 0.8192, 0.8014, 0.9175], ["O", 0.4551, 0.4059, 0.7647], ["O", 0.0087, 0.5203, 0.9678], ["In", 0.4505, 0.2863, 0.8122], ["O", 0.5066, 0.8723, 0.6645], ["O", 0.0747, 0.7299, 0.6741], ["O", 0.1199, 0.6416, 0.9195], ["O", 0.6051, 0.0833, 0.8498], ["Si", 0.2416, 0.4784, 0.859], ["O", 0.1682, 0.812, 0.9657], ["In", 0.7629, 0.3508, 0.6552], ["O", 0.2103, 0.8613, 0.7692], ["Si", 0.274, 0.7827, 0.7899], ["Si", 0.0721, 0.2336, 0.7129], ["O", 0.9769, 0.0578, 0.7123], ["O", 0.4096, 0.6107, 0.8574], ["O", 0.1911, 0.9237, 0.9108], ["O", 0.041, 0.9665, 0.8725], ["O", 0.1295, 0.6219, 0.7203], ["Si", 0.7569, 0.0923, 0.8416], ["O", 0.3665, 0.1898, 0.964], ["O", 0.9839, 0.4783, 0.6224], ["O", 0.4529, 0.1134, 0.7533], ["O", 0.5078, 0.4885, 0.6203], ["O", 0.0848, 0.9773, 0.6673], ["O", 0.767, 0.1442, 0.758], ["O", 0.8293, 0.6813, 0.9658], ["O", 0.6912, 0.8295, 0.9649], ["O", 0.4931, 0.9971, 0.9638], ["O", 0.0422, 0.3011, 0.782], ["O", 0.8978, 0.2587, 0.8348], ["O", 0.421, 0.3051, 0.684], ["Si", 0.6422, 0.5902, 0.6415], ["O", 0.2956, 0.6587, 0.9646], ["In", 0.8094, 0.826, 0.8752], ["O", 0.5721, 0.6724, 0.6586], ["O", 0.6884, 0.8665, 0.618], ["In", 0.0445, 0.158, 0.8819], ["In", 0.3736, 0.0215, 0.9336], ["O", 0.2051, 0.271, 0.7347], ["Si", 0.8306, 0.8232, 0.9507], ["O", 0.3576, 0.5811, 0.7281], ["In", 0.7565, 0.8605, 0.7931], ["Si", 0.9968, 0.247, 0.9425], ["Si", 0.7525, 0.6152, 0.7], ["In", 0.2648, 0.2383, 0.6545], ["O", 0.2316, 0.0074, 0.7207], ["O", 0.5033, 0.4903, 0.8209], ["O", 0.5067, 0.3486, 0.9187], ["O", 0.2566, 0.1263, 0.7981], ["Si", 0.0849, 0.0264, 0.8039], ["O", 0.5102, 0.2607, 0.8558], ["O", 0.5022, 0.0145, 0.6206], ["O", 0.9993, 0.3612, 0.9193], ["O", 0.6529, 0.3063, 0.8], ["O", 0.1473, 0.8385, 0.6231], ["O", 0.7919, 0.6676, 0.622], ["Si", 0.8331, 0.0048, 0.6312], ["In", 0.655, 0.4122, 0.887], ["Si", 0.6071, 0.562, 0.7579], ["O", 0.3186, 0.1576, 0.6207], ["O", 0.1164, 0.283, 0.6796], ["Si", 0.5104, 0.3507, 0.952], ["O", 0.836, 0.7865, 0.6945], ["O", 0.3779, 0.8556, 0.7301], ["Si", 0.5538, 0.6077, 0.8455], ["O", 0.7419, 0.5573, 0.7731], ["O", 0.1397, 0.324, 0.9641], ["O", 0.6179, 0.1539, 0.6706], ["O", 0.995, 0.1228, 0.9234], ["O", 0.2323, 0.3399, 0.8747], ["In", 0.5921, 0.0868, 0.7827], ["O", 0.2952, 0.6019, 0.6717], ["Si", 0.0132, 0.5969, 0.6965], ["O", 0.1763, 0.3336, 0.6223], ["O", 0.8973, 0.4274, 0.771], ["O", 0.2569, 0.645, 0.7698], ["Si", 0.1487, 0.6572, 0.953]]}, "structure_after_r2scan": {"lattice_angstrom": [[9.228, 5.328, 0.0], [-9.228, 5.328, 0.0], [0.0, 0.0, 46.778]], "sites_fractional": [["Si", 0.9984, 0.497, 0.5875], ["Si", 0.1651, 0.8346, 0.5878], ["Si", 0.0001, 0.0027, 0.5837], ["Si", 0.1696, 0.3326, 0.5863], ["Si", 0.3426, 0.6701, 0.5866], ["Si", 0.3317, 0.1647, 0.586], ["Si", 0.5003, 0.4956, 0.585], ["Si", 0.6689, 0.8385, 0.5833], ["Si", 0.5003, 0.0029, 0.5857], ["Si", 0.6658, 0.3349, 0.5857], ["Si", 0.8273, 0.6673, 0.5865], ["Si", 0.834, 0.1675, 0.5846], ["C", 0.1689, 0.6669, 0.5753], ["C", 0.3315, 0.998, 0.5728], ["C", 0.1675, 0.1677, 0.5719], ["C", 0.3348, 0.5001, 0.5729], ["C", 0.5014, 0.8368, 0.572], ["C", 0.4986, 0.3308, 0.5717], ["C", 0.6638, 0.6671, 0.572], ["C", 0.8346, 0.0029, 0.5702], ["C", 0.668, 0.1687, 0.5725], ["C", 0.835, 0.5033, 0.5733], ["C", 0.9981, 0.8324, 0.5734], ["C", 0.0021, 0.3339, 0.573], ["Si", 0.1671, 0.6667, 0.5332], ["Si", 0.3327, 0.9993, 0.5324], ["Si", 0.167, 0.1672, 0.5319], ["Si", 0.3335, 0.4998, 0.5323], ["Si", 0.4998, 0.8338, 0.5318], ["Si", 0.4995, 0.3325, 0.5319], ["Si", 0.6659, 0.6664, 0.5318], ["Si", 0.8335, 0.0009, 0.5309], ["Si", 0.6668, 0.167, 0.5321], ["Si", 0.834, 0.5009, 0.5326], ["Si", 0.9996, 0.8326, 0.5324], ["Si", 0.0005, 0.3333, 0.5323], ["C", 0.1667, 0.5, 0.5187], ["C", 0.3333, 0.8333, 0.5187], ["C", 0.1667, 1.0, 0.5187], ["C", 0.3333, 0.3333, 0.5187], ["C", 0.5, 0.6667, 0.5187], ["C", 0.5, 0.1667, 0.5187], ["C", 0.6667, 0.5, 0.5187], ["C", 0.8333, 0.8333, 0.5187], ["C", 0.6667, 1.0, 0.5187], ["C", 0.8333, 0.3333, 0.5187], ["C", 0.0, 0.6667, 0.5187], ["C", 0.0, 0.1667, 0.5187], ["Si", 0.1667, 0.5, 0.4782], ["Si", 0.3333, 0.8333, 0.4782], ["Si", 0.1667, 1.0, 0.4782], ["Si", 0.3333, 0.3333, 0.4782], ["Si", 0.5, 0.6667, 0.4782], ["Si", 0.5, 0.1667, 0.4782], ["Si", 0.6667, 0.5, 0.4782], ["Si", 0.8333, 0.8333, 0.4782], ["Si", 0.6667, 1.0, 0.4782], ["Si", 0.8333, 0.3333, 0.4782], ["Si", 0.0, 0.6667, 0.4782], ["Si", 0.0, 0.1667, 0.4782], ["C", 0.1667, 0.6667, 0.4647], ["C", 0.3333, 0.0, 0.4647], ["C", 0.1667, 0.1667, 0.4647], ["C", 0.3333, 0.5, 0.4647], ["C", 0.5, 0.8333, 0.4647], ["C", 0.5, 0.3333, 0.4647], ["C", 0.6667, 0.6667, 0.4647], ["C", 0.8333, 0.0, 0.4647], ["C", 0.6667, 0.1667, 0.4647], ["C", 0.8333, 0.5, 0.4647], ["C", 0.0, 0.8333, 0.4647], ["C", 0.0, 0.3333, 0.4647], ["Si", 0.1667, 0.6667, 0.4243], ["Si", 0.3333, 0.0, 0.4243], ["Si", 0.1667, 0.1667, 0.4243], ["Si", 0.3333, 0.5, 0.4243], ["Si", 0.5, 0.8333, 0.4243], ["Si", 0.5, 0.3333, 0.4243], ["Si", 0.6667, 0.6667, 0.4243], ["Si", 0.8333, 0.0, 0.4243], ["Si", 0.6667, 0.1667, 0.4243], ["Si", 0.8333, 0.5, 0.4243], ["Si", 0.0, 0.8333, 0.4243], ["Si", 0.0, 0.3333, 0.4243], ["C", 1.0, 0.5, 0.411], ["C", 0.1667, 0.8333, 0.411], ["C", 0.0, 0.0, 0.411], ["C", 0.1667, 0.3333, 0.411], ["C", 0.3333, 0.6667, 0.411], ["C", 0.3333, 0.1667, 0.411], ["C", 0.5, 0.5, 0.411], ["C", 0.6667, 0.8333, 0.411], ["C", 0.5, 1.0, 0.411], ["C", 0.6667, 0.3333, 0.411], ["C", 0.8333, 0.6667, 0.411], ["C", 0.8333, 0.1667, 0.411], ["Si", 1.0, 0.5, 0.3705], ["Si", 0.1667, 0.8333, 0.3705], ["Si", 0.0, 0.0, 0.3705], ["Si", 0.1667, 0.3333, 0.3705], ["Si", 0.3333, 0.6667, 0.3705], ["Si", 0.3333, 0.1667, 0.3705], ["Si", 0.5, 0.5, 0.3705], ["Si", 0.6667, 0.8333, 0.3705], ["Si", 0.5, 1.0, 0.3705], ["Si", 0.6667, 0.3333, 0.3705], ["Si", 0.8333, 0.6667, 0.3705], ["Si", 0.8333, 0.1667, 0.3705], ["C", 0.1667, 0.6667, 0.3571], ["C", 0.3333, 0.0, 0.3571], ["C", 0.1667, 0.1667, 0.3571], ["C", 0.3333, 0.5, 0.3571], ["C", 0.5, 0.8333, 0.3571], ["C", 0.5, 0.3333, 0.3571], ["C", 0.6667, 0.6667, 0.3571], ["C", 0.8333, 0.0, 0.3571], ["C", 0.6667, 0.1667, 0.3571], ["C", 0.8333, 0.5, 0.3571], ["C", 0.0, 0.8333, 0.3571], ["C", 0.0, 0.3333, 0.3571], ["H", 0.1667, 0.6667, 0.3342], ["H", 0.3333, 0.0, 0.3342], ["H", 0.1667, 0.1667, 0.3342], ["H", 0.3333, 0.5, 0.3342], ["H", 0.5, 0.8333, 0.3342], ["H", 0.5, 0.3333, 0.3342], ["H", 0.6667, 0.6667, 0.3342], ["H", 0.8333, 0.0, 0.3342], ["H", 0.6667, 0.1667, 0.3342], ["H", 0.8333, 0.5, 0.3342], ["H", 0.0, 0.8333, 0.3342], ["H", 0.0, 0.3333, 0.3342], ["Si", 0.9992, 0.5006, 0.0022], ["Si", 0.1649, 0.8297, 0.0009], ["Si", 0.9956, 0.9928, 0.0001], ["Si", 0.1618, 0.3316, 0.9991], ["Si", 0.3286, 0.6652, 0.9995], ["Si", 0.3354, 0.1677, 0.0003], ["Si", 0.4987, 0.4996, 0.0014], ["Si", 0.668, 0.8323, 0.9996], ["Si", 0.4996, 0.9991, 0.9981], ["Si", 0.6655, 0.3339, 0.0007], ["Si", 0.8314, 0.6657, 0.0006], ["Si", 0.8364, 0.1681, 0.9993], ["C", 0.1665, 0.6665, 0.0152], ["C", 0.3327, 0.9996, 0.0124], ["C", 0.1652, 0.1645, 0.0116], ["C", 0.3303, 0.4986, 0.0124], ["C", 0.4993, 0.8318, 0.0117], ["C", 0.4986, 0.3325, 0.0147], ["C", 0.6648, 0.6655, 0.0141], ["C", 0.8328, 0.0004, 0.0135], ["C", 0.6671, 0.1662, 0.012], ["C", 0.8313, 0.4993, 0.0136], ["C", 0.9998, 0.8305, 0.0142], ["C", 0.9993, 0.3335, 0.014], ["Si", 0.1669, 0.6667, 0.0545], ["Si", 0.3332, 1.0, 0.0534], ["Si", 0.1663, 0.1661, 0.0532], ["Si", 0.3323, 0.4998, 0.0534], ["Si", 0.5, 0.833, 0.053], ["Si", 0.4997, 0.333, 0.0543], ["Si", 0.6663, 0.6665, 0.054], ["Si", 0.833, 0.0002, 0.0536], ["Si", 0.6669, 0.1663, 0.0532], ["Si", 0.8327, 0.5, 0.054], ["Si", 0.0, 0.8326, 0.0541], ["Si", 0.9999, 0.3331, 0.054], ["C", 0.1667, 0.5, 0.0672], ["C", 0.3333, 0.8333, 0.0672], ["C", 0.1667, 1.0, 0.0672], ["C", 0.3333, 0.3333, 0.0672], ["C", 0.5, 0.6667, 0.0672], ["C", 0.5, 0.1667, 0.0672], ["C", 0.6667, 0.5, 0.0672], ["C", 0.8333, 0.8333, 0.0672], ["C", 0.6667, 1.0, 0.0672], ["C", 0.8333, 0.3333, 0.0672], ["C", 0.0, 0.6667, 0.0672], ["C", 0.0, 0.1667, 0.0672], ["Si", 0.1667, 0.5, 0.1077], ["Si", 0.3333, 0.8333, 0.1077], ["Si", 0.1667, 1.0, 0.1077], ["Si", 0.3333, 0.3333, 0.1077], ["Si", 0.5, 0.6667, 0.1077], ["Si", 0.5, 0.1667, 0.1077], ["Si", 0.6667, 0.5, 0.1077], ["Si", 0.8333, 0.8333, 0.1077], ["Si", 0.6667, 1.0, 0.1077], ["Si", 0.8333, 0.3333, 0.1077], ["Si", 0.0, 0.6667, 0.1077], ["Si", 0.0, 0.1667, 0.1077], ["C", 0.1667, 0.6667, 0.1211], ["C", 0.3333, 0.0, 0.1211], ["C", 0.1667, 0.1667, 0.1211], ["C", 0.3333, 0.5, 0.1211], ["C", 0.5, 0.8333, 0.1211], ["C", 0.5, 0.3333, 0.1211], ["C", 0.6667, 0.6667, 0.1211], ["C", 0.8333, 0.0, 0.1211], ["C", 0.6667, 0.1667, 0.1211], ["C", 0.8333, 0.5, 0.1211], ["C", 0.0, 0.8333, 0.1211], ["C", 0.0, 0.3333, 0.1211], ["Si", 0.1667, 0.6667, 0.1615], ["Si", 0.3333, 0.0, 0.1615], ["Si", 0.1667, 0.1667, 0.1615], ["Si", 0.3333, 0.5, 0.1615], ["Si", 0.5, 0.8333, 0.1615], ["Si", 0.5, 0.3333, 0.1615], ["Si", 0.6667, 0.6667, 0.1615], ["Si", 0.8333, 0.0, 0.1615], ["Si", 0.6667, 0.1667, 0.1615], ["Si", 0.8333, 0.5, 0.1615], ["Si", 0.0, 0.8333, 0.1615], ["Si", 0.0, 0.3333, 0.1615], ["C", 1.0, 0.5, 0.1748], ["C", 0.1667, 0.8333, 0.1748], ["C", 0.0, 0.0, 0.1748], ["C", 0.1667, 0.3333, 0.1748], ["C", 0.3333, 0.6667, 0.1748], ["C", 0.3333, 0.1667, 0.1748], ["C", 0.5, 0.5, 0.1748], ["C", 0.6667, 0.8333, 0.1748], ["C", 0.5, 1.0, 0.1748], ["C", 0.6667, 0.3333, 0.1748], ["C", 0.8333, 0.6667, 0.1748], ["C", 0.8333, 0.1667, 0.1748], ["Si", 1.0, 0.5, 0.2153], ["Si", 0.1667, 0.8333, 0.2153], ["Si", 0.0, 0.0, 0.2153], ["Si", 0.1667, 0.3333, 0.2153], ["Si", 0.3333, 0.6667, 0.2153], ["Si", 0.3333, 0.1667, 0.2153], ["Si", 0.5, 0.5, 0.2153], ["Si", 0.6667, 0.8333, 0.2153], ["Si", 0.5, 1.0, 0.2153], ["Si", 0.6667, 0.3333, 0.2153], ["Si", 0.8333, 0.6667, 0.2153], ["Si", 0.8333, 0.1667, 0.2153], ["C", 0.1667, 0.6667, 0.2288], ["C", 0.3333, 0.0, 0.2288], ["C", 0.1667, 0.1667, 0.2288], ["C", 0.3333, 0.5, 0.2288], ["C", 0.5, 0.8333, 0.2288], ["C", 0.5, 0.3333, 0.2288], ["C", 0.6667, 0.6667, 0.2288], ["C", 0.8333, 0.0, 0.2288], ["C", 0.6667, 0.1667, 0.2288], ["C", 0.8333, 0.5, 0.2288], ["C", 0.0, 0.8333, 0.2288], ["C", 0.0, 0.3333, 0.2288], ["H", 0.1667, 0.6667, 0.2517], ["H", 0.3333, 0.0, 0.2517], ["H", 0.1667, 0.1667, 0.2517], ["H", 0.3333, 0.5, 0.2517], ["H", 0.5, 0.8333, 0.2517], ["H", 0.5, 0.3333, 0.2517], ["H", 0.6667, 0.6667, 0.2517], ["H", 0.8333, 0.0, 0.2517], ["H", 0.6667, 0.1667, 0.2517], ["H", 0.8333, 0.5, 0.2517], ["H", 0.0, 0.8333, 0.2517], ["H", 0.0, 0.3333, 0.2517], ["Si", 0.943, 0.945, 0.685], ["O", 0.8833, 0.5736, 0.7114], ["Si", 0.1755, 0.8996, 0.8771], ["O", 0.6626, 0.578, 0.8722], ["O", 0.8483, 0.9919, 0.665], ["O", 0.337, 0.9751, 0.6641], ["Si", 0.8165, 0.4574, 0.791], ["Si", 0.9365, 0.2867, 0.7591], ["O", 0.0193, 0.3135, 0.7288], ["O", 0.6494, 0.3449, 0.9657], ["O", 0.8588, 0.1818, 0.9644], ["O", 0.9785, 0.9684, 0.7791], ["O", 0.5428, 0.125, 0.8987], ["O", 0.9736, 0.9605, 0.9659], ["O", 0.8764, 0.4667, 0.8886], ["Si", 0.4998, 0.0991, 0.8654], ["O", 0.0574, 0.8605, 0.8185], ["O", 0.3296, 0.981, 0.8586], ["Si", 0.1681, 0.8752, 0.6565], ["O", 0.0707, 0.1267, 0.8249], ["O", 0.1427, 0.5091, 0.8741], ["Si", 0.4463, 0.7047, 0.6538], ["O", 0.6204, 0.6919, 0.7685], ["O", 0.2007, 0.4188, 0.8265], ["O", 0.0773, 0.7356, 0.8631], ["O", 0.4953, 0.4819, 0.9663], ["O", 0.6377, 0.5468, 0.7231], ["In", 0.3934, 0.2201, 0.7223], ["Si", 0.3318, 0.9475, 0.7413], ["Si", 0.0297, 0.4922, 0.8997], ["O", 0.8356, 0.0213, 0.8663], ["In", 0.1294, 0.4466, 0.6512], ["O", 0.743, 0.012, 0.8097], ["O", 0.6604, 0.3431, 0.6198], ["Si", 0.0545, 0.7125, 0.8284], ["Si", 0.3014, 0.6673, 0.7323], ["O", 0.3739, 0.6757, 0.6211], ["O", 0.9805, 0.0094, 0.6183], ["Si", 0.0582, 0.2694, 0.8173], ["O", 0.7001, 0.7564, 0.8356], ["O", 0.4589, 0.8817, 0.7964], ["O", 0.7095, 0.5266, 0.668], ["In", 0.2944, 0.4335, 0.7622], ["Si", 0.4989, 0.0092, 0.6548], ["O", 0.9643, 0.437, 0.6784], ["O", 0.8355, 0.1514, 0.6208], ["O", 0.1904, 0.7032, 0.816], ["O", 0.9072, 0.5649, 0.8179], ["O", 0.8204, 0.8046, 0.9177], ["O", 0.4733, 0.3963, 0.7648], ["O", 0.0104, 0.5204, 0.9674], ["In", 0.4683, 0.2819, 0.8102], ["O", 0.5121, 0.8695, 0.6641], ["O", 0.0912, 0.7219, 0.6734], ["O", 0.1254, 0.6379, 0.9192], ["O", 0.6223, 0.0743, 0.8494], ["Si", 0.2555, 0.4668, 0.8601], ["O", 0.1665, 0.8099, 0.9655], ["In", 0.7808, 0.3406, 0.6518], ["O", 0.2311, 0.853, 0.7684], ["Si", 0.294, 0.7726, 0.7888], ["Si", 0.0906, 0.2277, 0.7124], ["O", 0.9886, 0.053, 0.7118], ["O", 0.4245, 0.5969, 0.8587], ["O", 0.2188, 0.9229, 0.91], ["O", 0.0565, 0.9549, 0.8729], ["O", 0.1402, 0.6116, 0.7201], ["Si", 0.7742, 0.0827, 0.8413], ["O", 0.3669, 0.1906, 0.9639], ["O", 0.9862, 0.4729, 0.6225], ["O", 0.4741, 0.1031, 0.7518], ["O", 0.5107, 0.4851, 0.6203], ["O", 0.0855, 0.9639, 0.6672], ["O", 0.7897, 0.1386, 0.7576], ["O", 0.8284, 0.6799, 0.9657], ["O", 0.6901, 0.8283, 0.9649], ["O", 0.4985, 0.9977, 0.9637], ["O", 0.0635, 0.2933, 0.7821], ["O", 0.9147, 0.2484, 0.8342], ["O", 0.4333, 0.3043, 0.6832], ["Si", 0.6482, 0.5852, 0.6413], ["O", 0.2974, 0.6588, 0.9646], ["In", 0.8235, 0.8125, 0.8752], ["O", 0.5793, 0.6699, 0.658], ["O", 0.6915, 0.8664, 0.6181], ["In", 0.0557, 0.1446, 0.8832], ["In", 0.3976, 0.0411, 0.933], ["O", 0.2236, 0.2591, 0.7338], ["Si", 0.8298, 0.8223, 0.951], ["O", 0.3684, 0.5661, 0.7269], ["In", 0.7711, 0.8474, 0.7936], ["Si", 0.0, 0.2441, 0.943], ["Si", 0.7631, 0.609, 0.6993], ["In", 0.2814, 0.2446, 0.6532], ["O", 0.2503, 0.9976, 0.72], ["O", 0.5166, 0.4838, 0.8202], ["O", 0.507, 0.3427, 0.9189], ["O", 0.2729, 0.1187, 0.7965], ["Si", 0.1024, 0.0173, 0.8032], ["O", 0.5273, 0.2555, 0.8534], ["O", 0.5042, 0.0086, 0.6201], ["O", 0.0016, 0.3564, 0.9195], ["O", 0.6726, 0.2994, 0.7991], ["O", 0.1505, 0.8344, 0.6227], ["O", 0.7958, 0.6663, 0.6216], ["Si", 0.8363, 0.0034, 0.6314], ["In", 0.6618, 0.3925, 0.8886], ["Si", 0.6248, 0.552, 0.7577], ["O", 0.3201, 0.1518, 0.62], ["O", 0.1315, 0.2795, 0.6792], ["Si", 0.5105, 0.3515, 0.9525], ["O", 0.8388, 0.7811, 0.695], ["O", 0.3926, 0.8421, 0.7288], ["Si", 0.5677, 0.5949, 0.8461], ["O", 0.7602, 0.548, 0.7727], ["O", 0.1426, 0.3232, 0.9643], ["O", 0.6269, 0.1518, 0.6692], ["O", 0.001, 0.1206, 0.9241], ["O", 0.243, 0.3255, 0.875], ["In", 0.6131, 0.0794, 0.7818], ["O", 0.3055, 0.5985, 0.672], ["Si", 0.0258, 0.5902, 0.696], ["O", 0.181, 0.3324, 0.6217], ["O", 0.9192, 0.421, 0.771], ["O", 0.2735, 0.6338, 0.7688], ["Si", 0.1513, 0.6577, 0.9529]]}, "definitions": "The barrier for holes is the channel's valence edge less the insulator's, and that for electrons is the insulator's conduction edge less the channel's. By our own rule, the glass's valence edge passes over one filled level for every 20 anions, which in oxides usually puts it 0.2 to 0.7 eV under the highest, and with nitrogen can put it further. Its conduction edge passes over up to as many empty levels that are spread over fewer than ten atoms.", "run_times": ["r²SCAN and HSE06 on the channel's crystal (8 atoms): 8 s on 16 vCPUs (Intel Xeon).", "melt, quench and vibrations of the glass with PET-MAD, 6 runs (114 atoms): 982 to 2,433 s each on 4 vCPUs (AMD EPYC, Intel Xeon).", "r²SCAN relaxation of the glass in the DFT code, 6 runs (114 atoms): 169 to 871 s each on 16 vCPUs (AMD EPYC).", "levels of the glass in the DFT code, once with HSE06 and twice with dielectric-dependent PBE0, 6 runs (114 atoms): 224 to 429 s each on 16 vCPUs (AMD EPYC, Intel Xeon).", "melt and quench of the insulator on the channel with PET-MAD, 10 runs (294 atoms): 911 to 2,021 s each on 16 vCPUs (AMD EPYC, Intel Xeon).", "r²SCAN relaxation of the stack in the DFT code, 10 runs (390 atoms): 237 to 1,287 s each on 16 vCPUs (AMD EPYC, Intel Xeon)."]}